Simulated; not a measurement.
{"formula": "RhCuGa6", "space_group": "Cmmm", "property": "relaxed structure and formation energy", "method": {"name": "r²SCAN", "program": "dft", "known_error": "On alloys and other crystals with few anions or none in our tests, it missed measured formation enthalpies by 0.05 eV per atom and volumes by 1.5% on average. Its competing phases and elements may have used any of our builds. Put on one zero, their energies agreed within 0.13 meV per atom in nine of ten, but about one magnetic run in fifty ended in another state."}, "notes": ["A learned potential took the relaxation's first steps, and DFT finished it. No distortion of lower symmetry was looked for, except any that an order of spins or orbitals brings, so the crystal may be unstable against one.", "The hull is built from a list of measured and predicted phases of these elements, in the same method. Most of those were relaxed by a learned potential and then loosely by DFT, which in a few left the potential's cell as it was.", "In our tests the cohesive energies of 22 transition metals missed by 0.4 eV per atom on average, and a compound carries its elements' errors in proportion.", "The states at the Fermi level are averaged over about 0.1 eV.", "A label such as Ga1 counts that element's sites, in the structure's order.", "The formation energy is relative to fcc Rh, fcc Cu and α-Ga.", "Our list of phases has no other structure of this formula, so none was compared."], "values": {"formation_energy_eV_per_atom": -0.201, "energy_above_hull_meV_per_atom": 67, "cohesive_energy_eV_per_atom": 3.5, "band_gap_eV": 0.0, "states_at_fermi_level_per_eV_per_atom": 0.39, "unenhanced_sommerfeld_coefficient_mJ_per_K2_per_mol_of_atoms": 0.91, "density_g_per_cm3": 7.16, "volume_Å3_per_atom": 16.96, "magnetic_order": "none", "dimensions_of_bonding": 3, "is_polar": false, "nearest_neighbours_Å": {"Cu–Ga": 2.49, "Rh–Ga": 2.5, "Ga–Ga": 2.59}, "neighbours": {"Rh": "8 Ga (4 at 2.50 and 4 at 2.60 Å) and 2 Cu at 2.73 Å", "Cu": "8 Ga (4 at 2.49 and 4 at 2.60 Å) and 2 Rh at 2.73 Å", "Ga1": "2 Cu at 2.49 Å, 2 Rh at 2.50 Å and 6 Ga (1 at 2.71, 1 at 2.74 and 4 at 3.04 Å)", "Ga2": "6 Ga at 2.59 to 3.04 Å, 1 Rh at 2.60 Å and 1 Cu at 2.60 Å"}, "lowest_mixture_of_other_formulas": [{"formula": "CuGa2", "space_group": "Fm-3m", "share_of_atoms": 0.375, "formation_energy_eV_per_atom": -0.099, "structure_is_by_analogy": true}, {"formula": "Rh4Ga21", "space_group": "Cmce", "share_of_atoms": 0.347, "formation_energy_eV_per_atom": -0.308, "structure_is_from": "the Materials Project"}, {"formula": "RhGa3", "space_group": "Cmcm", "share_of_atoms": 0.278, "formation_energy_eV_per_atom": -0.449}], "energy_above_that_mixture_meV_per_atom": 67}, "structure": {"cell": {"a": 4.175, "b": 11.921, "c": 5.451}, "sites": [["Rh", "2a", 0, 0, 0], ["Cu", "2d", 0, 0, 0.5], ["Ga", "4l", 0, 0.5, 0.2518], ["Ga", "8n", 0, 0.1856, 0.249]], "relaxed_in": "r²SCAN", "before_relaxation": {"source": "a calculated one from the Alexandria database", "space_group": "C2/m", "cell": {"a": 4.369, "b": 11.905, "c": 5.349, "beta": 90.76}, "sites": [["Rh", "2a", 0, 0, 0], ["Cu", "2c", 0, 0, 0.5], ["Ga", "4i", 0.4931, 0, 0.7503], ["Ga", "8j", 0.0873, 0.1906, 0.2488]]}}, "notes_on_the_results": {"notes": ["The crystal's relaxation began in space group C2/m with 8 atoms in the primitive cell, and ended within 0.03 Å of the higher symmetry of space group Cmmm.", "The CuGa₂ in the mixture lies 21 meV per atom below a measured form, which is in space group P4/mmm (COD 1524302).", "No lower state came from starting with parallel or opposed spins."]}, "run_times": {"relaxation_and_ground_state": ["The learned potential PET-MAD, first guess at the structure, which DFT may not use (8 atoms): 18 s on 4 vCPUs (Intel Xeon).", "r²SCAN single point, 7 runs (8 atoms): from 9 s (240 k-points, light settings) to 16 s (240 k-points, spin-polarised, light settings) on 4 vCPUs (AMD EPYC), summing to 88 s.", "r²SCAN single point, 5 runs: from 15 s (16 atoms, 135 k-points, spin-polarised, light settings) to 21 s (8 atoms, 756 k-points) on 16 vCPUs, summing to 89 s.", "r²SCAN relaxation, 2 runs (8 atoms): 11 s (320 k-points, 6 steps) and 27 s (756 k-points, 7 steps) on 16 vCPUs (AMD EPYC).", "r²SCAN single point with band energies (8 atoms, 320 k-points, bands at 438 k-points): 13 s on 16 vCPUs (AMD EPYC).", "Together these used 44 vCPU-minutes."]}}